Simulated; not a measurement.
{"formula": "Ba3ZnRu2O9", "space_group": "P6_3/mmc", "property": "Mössbauer parameters", "of": {"nucleus": "99Ru"}, "method": {"name": "r²SCAN", "program": "dft", "known_error": "In our tests its isomer shifts missed 11 measured ones by 0.06 mm/s on average, of a range of 1.9."}, "notes": ["The parameters are for atoms at rest. Velocities are for the γ ray of 89.4 keV. The coupling is eQVzz, for the excited level's tabulated quadrupole moment Q of +231 mb (Stone, IAEA, INDC(NDS)-0833, 2021).", "The hyperfine field rests on the calculated magnetic order, leaves out its orbital and dipolar parts, which can be as large, and isn't given as a value. In our tests on two oxides, with parallel spins, it was 0.9 and 2.9 times the measured one.", "The isomer shift is against Ru metal, from the density at the nucleus by a straight line that is fitted to the measured shifts of 11 sites. Four of those are complex ions, which we calculated in salts of our own choice. We haven't compared this nucleus's calculated couplings with measured ones.", "The gradients are those of the magnetic state, whose order, uneven filling of the orbitals or slight distortion can give a site a gradient or an asymmetry that the structure's symmetry forbids.", "The gradient at Ru depends on how its open d shell is filled, which spin–orbit coupling, left out here, can change. In our tests on four salts of Fe with nearly degenerate d orbitals, the splittings were mostly 1.6 to 3 times too large.", "The remaining notes are on the crystal's structure and ground state.", "r²SCAN can choose the wrong magnetic order, or give one to a crystal that really has none."], "caution": "The crystal's structure or ground state is in some doubt; see the notes after the results.", "structure": {"cell": {"a": 5.779, "c": 14.187}, "sites": [["Ba", "2b", 0, 0, 0.25], ["Ba", "4f", "1/3", "2/3", 0.0898], ["Zn", "2a", 0, 0, 0], ["Ru", "4f", "1/3", "2/3", 0.654], ["O", "6h", 0.5164, 0.0328, 0.25], ["O", "12k", 0.1716, 0.3432, 0.5838]], "relaxed_in": "r²SCAN", "starting_structure": "a calculated one from the Materials Project"}, "values": {"sites": {"Ru": {"isomer_shift_mm_per_s": 0.02, "quadrupole_coupling_mm_per_s": -0.05, "Vzz_1e21_V_per_m2": -0.6, "asymmetry": 0, "Vzz_axis": "along c", "contact_hyperfine_field_T": null}}}, "ground_state": {"method": "r²SCAN", "program": "dft", "energy_above_hull_meV_per_atom": 0, "magnetic_order": "antiferromagnetic"}, "notes_on_the_results": {"notes": ["At Ru the calculation gives a contact hyperfine field of size 48.2 T.", "By Löwdin's projections, Ru's d orbitals hold 6.05 electrons, and dxy + dx²−y² − (dxz + dyz)/2 − dz² is 0.00, with z along the axis of Vzz. These counts move charge from anions to cations, so they compare only between sites with like neighbours, and to about 0.03 electron. A positive imbalance makes Vzz more positive, but uneven p orbitals, which aren't counted, often outweigh it.", "The remaining notes are on the crystal's structure and ground state.", "Against the structure on which the magnetic orders were first compared, the lowest one's relaxation strains the crystal by up to 1.9% and shifts atoms by up to 0.11 Å.", "Without a U, the gap in r²SCAN of a compound with moments on an open d shell can be several times too narrow.", "The ground state leaves out spin–orbit coupling, which is strong on Ru, and can change or remove the moments, and with them the order and any gap."]}, "run_times": {"this_property": ["r²SCAN single point with electric field gradients (30 atoms, 147 k-points, spin-polarised): 36 s on 16 vCPUs (AMD EPYC).", "r²SCAN single point (30 atoms, 147 k-points, spin-polarised): 48 s on 16 vCPUs (AMD EPYC).", "Together these used 22 vCPU-minutes."]}}